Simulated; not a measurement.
{"formula": "SrMn2Pt3", "space_group": "P6/mmm", "property": "optical response and colour of a metal", "method": {"name": "r²SCAN", "program": "dft", "known_error": "In our tests on 21 metals, its reflectance near 633 nm missed the measured one by 4 percentage points in the median, but by 19 to 28 in copper, TiN and AuAl₂, and in an earlier test by 38 in VN."}, "notes": ["The spectrum is that of independent particles, without local fields or spin–orbit coupling. The free electrons' damping isn't calculated, but taken as 0.1 eV. The transitions between bands are smeared by 0.1 eV, and their lifetimes, which would smooth peaks and dips, are left out.", "A reflectance is a flat surface's at normal incidence, and the colour is that of its mirror reflection in daylight. They and ε are means over polarisations. The film is free-standing and has that mean ε, and the sunlight is AM1.5G. The sphere is far smaller than the wavelength, and a value for a range is a mean over photon energy.", "These are the figures of the magnetic order that is given, and can change much with that order. The plasma energy and colour can be far off if the moments are false.", "The lowest plasmon is taken as the first energy at which ε₁ rises through zero with an ε₂ under 2, or under 5 if that zero is sharp.", "The remaining notes are on the crystal's structure and ground state.", "r²SCAN can give a metal moments that are too large, or that the real one lacks, and can choose the wrong order.", "r²SCAN's large moments on Mn made several metals' volumes over 5% too large in our tests."], "structure": {"cell": {"a": 5.627, "c": 4.109}, "sites": [["Sr", "1a", 0, 0, 0], ["Mn", "2c", "1/3", "2/3", 0], ["Pt", "3g", 0.5, 0, 0.5]], "relaxed_in": "r²SCAN", "starting_structure": "a calculated one from the Alexandria database"}, "values": {"unscreened_plasma_energy_of_free_electrons_eV": 3.71, "least_unscreened_plasma_energy_over_polarisations_eV": 3.55, "polarisation_of_plasmon_and_onset": "along c", "lowest_plasmon_eV": null, "interband_onset_eV": null, "reflectance_percent": {"450 nm": 52, "550 nm": 54, "633 nm": 60, "650 nm": 59}, "permittivity_at_633_nm": {"ε1": -3.2, "ε2": 23}, "interband_ε2": {"0.5 eV": 62, "0.75 eV": 48, "1 eV": 47, "1.25 eV": 21, "1.5 eV": 16, "2 eV": 21, "3 eV": 12, "5 eV": 5.4}, "plasmonic_quality_−ε1/ε2_at_633_nm": 0.14, "colour_CIELAB": {"L*": 79, "a*": 2, "b*": 3, "C*": 4}, "sunlight_absorbed_by_an_opaque_piece_percent": 41, "daylight_through_a_10_nm_film_percent": 24, "width_of_hyperbolic_range_eV": 0.0, "absorption_of_a_small_sphere_in_water_um2_per_um3": {"400 to 700 nm": 17, "700 to 1350 nm": 6.0}, "mean_interband_ε2_from_800_to_2500_nm": 37}, "ground_state": {"method": "r²SCAN", "program": "dft", "energy_above_hull_meV_per_atom": 75, "magnetic_order": "antiferromagnetic"}, "notes_on_the_results": {"notes": ["The free electrons' plasma energy is 3.71 eV (3.6 across c and 4.0 along c). The plasmon is given for light polarised along c, where the crystal conducts best. That polarisation's ε₁ first rises through zero at 1.48 eV, but with an ε₂ of 16 that is too damped to count as a plasmon. That polarisation has no plasmon up to 24 eV.", "Up to 8 eV, the mean ε₂ of the transitions between bands has a local peak of 24 at 1.8 eV. For light polarised along c, the ε₂ of the transitions between bands is already over 1 at 0.3 eV, the lowest energy that is looked at, so no onset is given.", "At 633 nm, by axis, ε is −7.4 + 21i across c and 5.3 + 26i along c. Depending on the polarisation, it reflects 62% across c and 55% along c, a contrast of 7 points.", "Between 0.5 and 5 eV, a small sphere of it in water absorbs with its most prominent peak at 1.45 eV, where its cross-section for each volume is 9.6 μm² per μm³ and ε is −2.6 + 16i for the polarisation that absorbs most. By 5 eV that cross-section has risen further, to 79. The sphere's plasmon needs ε₁ near −3.5 and a small ε₂.", "From 6.31 eV to 6.93 eV, ε₁ is negative for one polarisation and positive for another, and that is the widest of several such stretches. But to count as hyperbolic it has to be larger in size than ε₂ in both, and no such range is 0.05 eV wide. Within that stretch it comes nearest at 6.76 eV, where ε is 0.35 + 3.9i across c and −0.40 + 3.1i along c."]}, "run_times": {"this_property": ["r²SCAN single point with independent-particle optics (6 atoms, 972 k-points, 113 bands, k·p interpolation between the k-points, spin-polarised): 4.3 min on 4 vCPUs (Intel Xeon)."]}}